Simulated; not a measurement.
{"series": "Knocking F, kicked with any ligands of its own, off bare Ge(100), with buckled dimers (p(2×2)), along the normal, after a modification (added HF)", "what_changes": "the coverage, and with it the site", "about": "These values are gathered from the members' own records, and the series may have further members that aren't given here. A pair of members is compared in the methods that have both. The methods disagree on it if two put it in opposite orders, each by more than any stated margin, and it's otherwise too close to tell if one is within that margin. Signs are counted likewise. A percentage is null where the mean size is within the margin. Agreement between methods doesn't show that they're right.", "quantities": [{"quantity": "the least kick that takes it off, in eV", "methods_and_checks": ["Molecular dynamics in r²SCAN in VASP, on few k-points, with each threshold found to within 3%. Where surfaces are compared, each has one site, chosen for its few bonds to the host, and beside a foreign atom if any is. It needn't be the easiest site. A group's atoms all get the same velocity, and the threshold for a recoil of just one of them could be quite different. A sample was searched again in other functionals. Three thresholds in r²SCAN were checked against electron-beam damage. A threshold's largest part is the energy to free an atom, which was checked by 24 elements' cohesive energies, without zero-point or spin–orbit terms. In r²SCAN those are a mean of 0.36 eV (6%) off, and the differences between elements 0.51 eV (25%), of which 94% have the right sign. The three thresholds meet the marks that were set beforehand, but those differences miss theirs, of 20%, so a comparison between elemental solids is rough."], "members": [{"member": "1 in the cell, or 0.8 per nm²: F from atom 73, with 1 bond to Ge", "note": "Its own record lists doubts.", "r²SCAN": 5.13}, {"member": "2 in the cell, or 1.6 per nm²: F from atom 73, with 1 bond to Ge", "r²SCAN": 5.11}, {"member": "4 in the cell, or 3.1 per nm²: F from atom 53, with 1 bond to Ge", "r²SCAN": 5.12, "PBEsol": 5.44, "RPBE": 4.87}, {"member": "6 in the cell, or 4.7 per nm²: F from atom 52, with 1 bond to Ge", "r²SCAN": 5.4}, {"member": "8 in the cell, or 6.3 per nm²: HF from atom 80, with 0 bonds to the rest", "note": "Its own record lists doubts.", "r²SCAN": 1.36}]}, {"quantity": "the frozen removal energy, in eV", "methods_and_checks": ["In VASP, on few k-points. The energy to take the kicked atoms far away with every atom frozen, theirs and the slab's, as single points on the r²SCAN structure. The slab and the free atoms are each neutral, and each the lowest that a few starting spins led to. The other methods start from r²SCAN's electronic states, and only rVV10 has long-range dispersion. Nothing relaxes, so it's more than a desorption energy. It can't be measured."], "members": [{"member": "1 in the cell, or 0.8 per nm²: F from atom 73, with 1 bond to Ge", "note": "Its own record lists doubts.", "r²SCAN": 4.87, "r²SCAN+rVV10": 4.9, "PBEsol": 5.24, "RPBE": 4.69, "HSE06": 4.74}, {"member": "2 in the cell, or 1.6 per nm²: F from atom 73, with 1 bond to Ge", "r²SCAN": 4.86, "r²SCAN+rVV10": 4.89, "PBEsol": 5.22, "RPBE": 4.67, "HSE06": 4.72}, {"member": "4 in the cell, or 3.1 per nm²: F from atom 53, with 1 bond to Ge", "r²SCAN": 4.82, "r²SCAN+rVV10": 4.86, "PBEsol": 5.2, "RPBE": 4.65, "HSE06": 4.69}, {"member": "6 in the cell, or 4.7 per nm²: F from atom 52, with 1 bond to Ge", "r²SCAN": 5.18, "r²SCAN+rVV10": 5.23, "PBEsol": 5.47, "RPBE": 4.89, "HSE06": 5.01}, {"member": "8 in the cell, or 6.3 per nm²: HF from atom 80, with 0 bonds to the rest", "note": "Its own record lists doubts.", "r²SCAN": 1.17, "r²SCAN+rVV10": 1.23, "PBEsol": 1.21, "RPBE": 0.79, "HSE06": 1.07}], "agreement": {"margin": 0.1, "all methods": {"on_each_member's_sign": {"agree": 5, "disagree": 0}, "on_each_pair's_order": {"agree": 7, "disagree": 0, "too_close_to_tell": 3}}, "r²SCAN+rVV10 against r²SCAN": {"on_each_member's_sign": {"agree": 5, "disagree": 0}, "on_each_pair's_order": {"agree": 7, "disagree": 0, "too_close_to_tell": 3}, "mean_difference": 0.042, "mean_absolute_difference_as_percent_of_the_mean_size": 1.0, "mean_absolute_difference_in_changes_between_members_as_percent_of_their_mean_size": 1.0}, "PBEsol against r²SCAN": {"on_each_member's_sign": {"agree": 5, "disagree": 0}, "on_each_pair's_order": {"agree": 7, "disagree": 0, "too_close_to_tell": 3}, "mean_difference": 0.288, "mean_absolute_difference_as_percent_of_the_mean_size": 6.9, "mean_absolute_difference_in_changes_between_members_as_percent_of_their_mean_size": 9.4}, "RPBE against r²SCAN": {"on_each_member's_sign": {"agree": 5, "disagree": 0}, "on_each_pair's_order": {"agree": 7, "disagree": 0, "too_close_to_tell": 3}, "mean_difference": -0.242, "mean_absolute_difference_as_percent_of_the_mean_size": 5.8, "mean_absolute_difference_in_changes_between_members_as_percent_of_their_mean_size": 6.6}, "HSE06 against r²SCAN": {"on_each_member's_sign": {"agree": 5, "disagree": 0}, "on_each_pair's_order": {"agree": 7, "disagree": 0, "too_close_to_tell": 3}, "mean_difference": -0.134, "mean_absolute_difference_as_percent_of_the_mean_size": 3.2, "mean_absolute_difference_in_changes_between_members_as_percent_of_their_mean_size": 1.9}}}]}